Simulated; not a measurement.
{"formula": "PdCu5Au4", "space_group": "P4/mmm", "property": "electric field gradients and quadrupole couplings", "method": {"name": "r²SCAN", "program": "our DFT code", "known_error": "These runs use's own PAW data, which differ from the ground state's."}, "notes": ["The gradients are for atoms at rest. Vzz is the tensor's principal value of largest size. A coupling is the size of eQVzz/h, for the isotope's tabulated quadrupole moment Q (Stone, IAEA, INDC(NDS)-0833, 2021). A site's number counts its element's sites in the structure's order.", "Spin–orbit coupling is left out, which can move the gradients at and beside Au. In our tests it moved some heavy elements' by next to nothing, and Bi's in Bi₂Se₃ by over half."], "caution": "Some of these results are doubtful; see the notes after them.", "values": {"sites": {"Pd": {"Vzz_1e21_V_per_m2": 3.27, "asymmetry": 0.0, "isotope": "105Pd", "quadrupole_coupling_size_MHz": 52.2, "highest_NQR_line_MHz": 15.7}, "Cu1": {"Vzz_1e21_V_per_m2": -0.75, "asymmetry": 0.0, "isotope": "63Cu", "quadrupole_coupling_size_MHz": 3.99, "highest_NQR_line_MHz": 2.0}, "Cu2": {"Vzz_1e21_V_per_m2": -0.31, "asymmetry": 0.0, "isotope": "63Cu", "quadrupole_coupling_size_MHz": 1.67, "highest_NQR_line_MHz": 0.834}, "Cu3": {"Vzz_1e21_V_per_m2": -0.74, "asymmetry": 0.0, "isotope": "63Cu", "quadrupole_coupling_size_MHz": 3.96, "highest_NQR_line_MHz": 1.98}, "Au1": {"Vzz_1e21_V_per_m2": 4.33, "asymmetry": 0.0, "Vzz_axis": "along c", "isotope": "197Au", "quadrupole_coupling_size_MHz": 57.3, "highest_NQR_line_MHz": 28.7}, "Au2": {"Vzz_1e21_V_per_m2": 6.24, "asymmetry": 0.0, "Vzz_axis": "along c", "isotope": "197Au", "quadrupole_coupling_size_MHz": 82.6, "highest_NQR_line_MHz": 41.3}}}, "structure": {"cell": {"a": 2.876, "c": 17.228}, "sites": [["Pd", "1a", 0, 0, 0], ["Cu", "1d", 0.5, 0.5, 0.5], ["Cu", "2h", 0.5, 0.5, 0.0934], ["Cu", "2h", 0.5, 0.5, 0.2961], ["Au", "2g", 0, 0, 0.194], ["Au", "2g", 0, 0, 0.3981]], "relaxed_in": "r²SCAN", "starting_structure": "a calculated one from the Alexandria database"}, "ground_state": {"method": "r²SCAN", "program": "our DFT code", "energy_above_hull_meV_per_atom": 17, "magnetic_order": "none"}, "notes_on_the_results": {"notes": ["By Löwdin's projections in our DFT code, Au1's d orbitals hold 9.76 electrons, and dxy + dx²−y² − (dxz + dyz)/2 − dz² is −0.01, with z along the axis of Vzz; Au2's d orbitals hold 9.76 electrons, and dxy + dx²−y² − (dxz + dyz)/2 − dz² is −0.01, with z along the axis of Vzz. These counts move charge from anions to cations, so they compare only between sites with like neighbours, and to about 0.03 electron. A positive imbalance makes Vzz more positive, but uneven p orbitals, which aren't counted, often outweigh it.", "The gradient at Pd is what is left of large parts that cancel. In our repeats of gradients over 0.3 × 10²¹ V/m² that passed our other checks, our DFT code's and VASP's sizes differed by over a quarter at 3 of 36 sites of Pd.", "The gradient at Au1 and Au2 is less sure than the known error says. Those of linear gold(I) were 11 to 38% too small, and those of square-planar gold(III) up to 1.9 mm/s off, most of all where the measured one is near zero.", "At Pd, Cu1, Cu2 and Cu3, a coarser mesh of k-points may change the gradient by up to a quarter, or by 0.04 × 10²¹ V/m² where it is small."]}, "run_times": {"this_property": ["Our DFT code, r²SCAN single point with electric field gradients (10 atoms, 2,904 k-points): 2.8 min on 4 vCPUs (Intel Xeon).", "Our DFT code, r²SCAN single point with electric field gradients on a coarser k-mesh as a check (10 atoms, 1,296 k-points): 44 s on 4 vCPUs (Intel Xeon).", "Our DFT code, r²SCAN single point (10 atoms, 576 k-points): 39 s on 4 vCPUs (AMD EPYC).", "Together these used 17 vCPU-minutes."]}}